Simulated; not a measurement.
{"formula": "BiCoIrO6", "space_group": "P4_2nm", "property": "effective masses", "method": {"name": "r²SCAN+U without spin–orbit coupling or phonons, as the bare bands' conductivity masses, averaged over each edge's carriers at 300 K", "program": "The DFT code and BoltzTraP2 26.3.1"}, "notes": ["A carrier's mass is the harmonic mean over directions.", "The distance to the next band is the least at one k-point, among the states within 0.1 eV of the edge.", "Spin–orbit coupling on its heavy atoms can change the masses markedly.", "The moments are held in their order, which a real crystal may have lost at 300 K. Another order, even of nearly the same energy, can halve or double a heavy mass.", "These masses can depend strongly on the U, and with the same U two codes differed by a quarter in one of our tests. Real carriers in such a crystal may hop as small polarons, which are left out.", "The remaining notes are on the crystal's structure and ground state.", "The magnetic orders were compared without spin–orbit coupling, which is strong on Ir, and can change which is lowest.", "r²SCAN+U can choose the wrong magnetic order, or give one to a crystal that really has none."], "caution": "Some of these results are doubtful; see the notes after them.", "structure": {"cell": {"a": 4.684, "c": 9.66}, "sites": [["Bi", "2a", 0, 0, 0], ["Co", "2a", 0, 0, 0.3309], ["Ir", "2a", 0, 0, 0.6679], ["O", "4c", 0.1796, 0.1796, 0.5051], ["O", "4c", 0.1938, 0.1938, 0.8187], ["O", "4c", 0.2091, 0.2091, 0.1714]], "relaxed_in": "r²SCAN+U (U = 2.3 eV on Co)", "starting_structure": "a calculated one from the Alexandria database"}, "values": {"electron_mass_mₑ": 0.28, "electron_masses_by_direction_mₑ": {"in the ab plane": 0.38, "along c": 0.18}, "electron_density_of_states_mass_mₑ": 0.27, "effective_density_of_conduction_states_at_300_K_per_cm3": 3.5e+18, "distance_to_the_next_conduction_band_of_its_spin_eV": 0.06, "hole_mass_mₑ": 6.9, "hole_masses_by_direction_mₑ": {"in the ab plane": 4.9, "along c": 44}, "hole_density_of_states_mass_mₑ": 13, "effective_density_of_valence_states_at_300_K_per_cm3": 1.1e+21, "distance_to_the_next_valence_band_of_its_spin_eV": 0.0}, "ground_state": {"method": "r²SCAN+U", "program": "dft", "energy_above_hull_meV_per_atom": 23, "magnetic_order": "antiferromagnetic"}, "notes_on_the_results": {"notes": ["The gap of these bands, 0.23 eV, is well under HSE06's, 0.91, but HSE06 can overstate the gaps of such compounds, so either may be the nearer.", "The real crystal may be a metal, without these band edges.", "The magnetic cell is twice as large as the crystal's primitive cell. That folds the bands, so the next band can be the same one, brought from another wavevector.", "The remaining notes are on the crystal's structure and ground state.", "The ground state's band edges weren't searched for again with spin–orbit coupling, so its gap with that may be too wide.", "The crystal has moments on Ir, which has no U, and in our tests on such compounds so narrow a gap in r²SCAN+U was typically a seventh of HSE06's."], "on_the_method": {"known_error": "We have no test on magnets or on bands as narrow as its holes', whose masses depend strongly on the functional and the U, and whose real carriers often hop as small polarons."}}, "run_times": {"this_property": ["r²SCAN+U single point with band energies, 7 runs (36 atoms, 243 k-points, spin-polarised): from 47 s (bands at 1 k-point) to 5.6 min (bands at 320 k-points) on 16 vCPUs (AMD EPYC), summing to 20 min.", "BoltzTraP2, band interpolation and Boltzmann transport (36 atoms, 16 bands, 301 irreducible k-points): 12 s on 4 vCPUs (AMD EPYC).", "Together these used 5.3 vCPU-hours."]}}